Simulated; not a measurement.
{"formula": "CsCeTe2", "space_group": "P6_3/mmc", "property": "refractive index and optical absorption", "method": {"name": "r²SCAN+rVV10 by independent particles, moved to HSE06's gap, without excitons, local fields, phonons or spin–orbit coupling", "program": "dft", "known_error": "We have no test on magnets, and in our tests on 54 other crystals with direct gaps over 1.2 eV, it missed the refractive index measured below the gap by 3% on average."}, "notes": ["Spin–orbit coupling, which is left out, splits a partly filled f shell, and may change the gap and this spectrum markedly.", "The onsets share the error of HSE06's gap. We have no test on such magnets, and in our tests on 44 magnetic insulators of 3d metals HSE06 missed the measured gap by 0.7 eV on average.", "The remaining notes are on the crystal's structure and ground state.", "Two compounds that might be among its lowest competing phases, Cs₃Ce₁₁Te₁₈ (structure by analogy, space group C2/m, with 32 atoms in its primitive cell) and CsCe₃Te₅ (structure by analogy, space group Pnma, with 36 atoms in its primitive cell), went uncalculated, so the energy above the hull may be too low.", "r²SCAN leaves the 4f electron of trivalent Ce at the Fermi level, which can make an insulator a metal. A partly filled 4f shell has several states in r²SCAN, and a calculation can end in one that is up to 0.1 eV per atom above the lowest.", "r²SCAN+rVV10 can choose the wrong magnetic order, or give one to a crystal that really has none."], "caution": "Some of these results are doubtful; see the notes after them.", "structure": {"cell": {"a": 4.682, "c": 17.692}, "sites": [["Cs", "2c", "1/3", "2/3", 0.25], ["Ce", "2a", 0, 0, 0], ["Te", "4f", "1/3", "2/3", 0.5986]], "relaxed_in": "r²SCAN+rVV10", "starting_structure": "a calculated one from the Alexandria database"}, "values": {"refractive_index_at_long_wavelengths": 2.27, "electronic_permittivity": 5.17, "refractive_index_at_589_nm": 2.42, "refractive_index_at_589_nm_by_polarisation": {"across c": 2.46, "along c": 2.33}, "birefringence_at_long_wavelengths": 0.092, "birefringence_at_589_nm": 0.133, "abbe_number": null, "onset_of_direct_absorption_at_1_per_μm_eV": 3.38, "onset_above_band_gap_eV": 1.1, "onset_of_direct_absorption_at_10_per_μm_eV": 3.57, "direct_absorption_at_589_nm_per_μm": 0, "efficiency_of_an_ideal_solar_cell_0.5_μm_thick_by_direct_absorption_percent": 7.0}, "ground_state": {"method": "r²SCAN+rVV10", "program": "dft", "energy_above_hull_meV_per_atom": 0, "magnetic_order": "antiferromagnetic"}, "notes_on_the_results": {"notes": ["Every transition is moved up by 1.27 eV, which makes the least direct gap 2.28 eV, as in HSE06. That is also its band gap.", "The transition across r²SCAN+rVV10's least direct gap is forbidden or nearly so: its Kane energy 2|p|²/m is under 0.01 eV. The first transition at that point whose mean Kane energy is 1 eV or more lies 2.16 eV higher.", "Direct absorption that is under 1 per μm, but can still matter in a thick piece, begins at the least direct gap of 2.28 eV.", "Some polarisation reaches 1 per μm at 2.37 eV, but from 2.41 to 2.81 eV none does, and only at 3.40 eV do they all. By axis, it is first reached at 3.06 eV across c and 3.40 eV along c. In between, the strongest absorption falls back to 0.35 per μm, at 3.30 eV.", "Up to 9 eV, the mean ε₂, smoothed by 0.1 eV, has peaks of 8.5 at 4.3 eV and 8.7 at 6.4 eV.", "The mean index rises by 0.1195 from 656 to 486 nm, for an Abbe number of 11.9, which doesn't count, since the crystal absorbs at or near those wavelengths.", "Sunlight (AM1.5G) offers 9.2 mA/cm² above the band gap of 2.28 eV, of which a film 500 nm thick on a mirror, with no reflection at its front, absorbs 3.9. With only the radiative loss of a perfect absorber with that gap, a film's efficiency would be 7.0%. That is as uncertain as the absorption near the edge.", "The shift exceeds the gap that it corrects, so the strength of the absorption near the edge is uncertain. Where that absorption is strong, the index is uncertain too, even at long wavelengths. In a magnet one shift for all transitions is crude, and those within an ion's own shell, which colour many such crystals, are missing. If p, d or f levels of Te form a band edge, spin–orbit coupling mixes them, which can brighten a weak or forbidden transition, though not one that parity forbids, and can shrink the spread between polarisations. r²SCAN+rVV10 misplaces the f levels of Ce, so the transitions from or to them are unreliable.", "The order of its spins splits polarisations that the given structure makes alike, so the spread of the onsets is unsure, and the birefringence may owe something to that order.", "A weaker band lies below the main absorption, and the onset at 1 per μm may be either's.", "The remaining notes are on the crystal's structure and ground state.", "Beside the open 4f shell of trivalent Ce, the gap in r²SCAN+rVV10 usually opens at the 4f levels, and one of this size was typically a third of HSE06's in our tests."]}, "run_times": {"this_property": ["HSE06 single point with band energies (16 atoms, 18 k-points, bands at 6 k-points, spin-polarised): 24 min on 32 vCPUs (Intel Xeon).", "r²SCAN+rVV10 single point with independent-particle optics, 2 runs (16 atoms, 128 k-points, spin-polarised): 3.8 min (1 k-point for the optics, 77 empty bands) and 78 min (159 empty bands, k·p interpolation between the k-points) on 16 vCPUs (Intel Xeon).", "Together these used 34 vCPU-hours."]}}